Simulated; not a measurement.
{"series": "Core levels of the products of the adsorption of the compounds SiX4 on Ru(0001), with a quarter layer of O in hcp hollows (2×2)", "what_changes": "the ligands", "about": "These values are gathered from the members' own records, and the series may have further members that aren't given here. A pair of members is compared in the methods that have both. The methods disagree on it if two put it in opposite orders, each by more than any stated margin, and it's otherwise too close to tell if one is within that margin. Signs are counted likewise. A percentage is null where the mean size is within the margin. Agreement between methods doesn't show that they're right.", "quantities": [{"quantity": "Si 2p3/2 binding energy from the Fermi level, in eV", "methods_and_checks": ["Plane-wave PAW DFT in VASP 6.6.1, as the difference of total energies with and without a core hole, corrected on a surface for the hole's periodic images. Each functional takes the same structure, which r²SCAN+rVV10 in our DFT code relaxed, mostly from a learned potential's proposal. Each element's binding energies are tied to one measured line, so the functionals' agreement on their size shows little, and it's their changes between members that test them. The runs have a frozen core, and on our test molecules r²SCAN's 2p shifts of Al, Si, P and S were on average 6 to 7% larger than all-electron PySCF's, by up to 0.6 eV, and some metals' were off by as large a share or more. A small shift whose initial- and final-state parts nearly cancel can be off by a larger one. A member with unlike atoms of an element gives the sort that its note names. Unless the quantity names an element, that atom can be of another element from one member to the next, as the one that binds comes first. Outside metals each face has its own zero, its vacuum level, so a change of binding energy between faces includes that of their potentials, and spectra wouldn't show it as it stands. Members can differ in their site and coverage, and their own records have the known errors."], "members": [{"member": "SiH4", "note": "2p3/2 of Si in SiH2, bonded to 2 H, and to 3 Ru of the surface; its sort is unchecked against measurements", "r²SCAN": 99.46, "RPBE": 99.52, "PBEsol": 99.58}, {"member": "SiCl4", "note": "2p3/2 of Si in Cl2Si, bonded to 2 Cl, and to O and Ru of the surface; its sort is unchecked against measurements", "r²SCAN": 100.8, "RPBE": 100.77, "PBEsol": 100.81}, {"member": "SiBr4", "note": "2p3/2 of Si in Br2Si, bonded to 2 Br, and to O and Ru of the surface; its sort is unchecked against measurements", "r²SCAN": 100.43, "RPBE": 100.42, "PBEsol": 100.48}, {"member": "SiI4", "note": "2p3/2 of Si in ISi, bonded to I, and to O and Ru of the surface; its sort is unchecked against measurements", "r²SCAN": 100.21, "RPBE": 100.22, "PBEsol": 100.31}], "agreement": {"margin": 0.1, "all methods": {"on_each_member's_sign": {"agree": 4, "disagree": 0}, "on_each_pair's_order": {"agree": 6, "disagree": 0}}, "RPBE against r²SCAN": {"on_each_member's_sign": {"agree": 4, "disagree": 0}, "on_each_pair's_order": {"agree": 6, "disagree": 0}, "mean_difference": 0.0075, "mean_absolute_difference_as_percent_of_the_mean_size": 0.0, "mean_absolute_difference_in_changes_between_members_as_percent_of_their_mean_size": 6.8}, "PBEsol against r²SCAN": {"on_each_member's_sign": {"agree": 4, "disagree": 0}, "on_each_pair's_order": {"agree": 6, "disagree": 0}, "mean_difference": 0.07, "mean_absolute_difference_as_percent_of_the_mean_size": 0.1, "mean_absolute_difference_in_changes_between_members_as_percent_of_their_mean_size": 9.0}}}, {"quantity": "shift of the named atom's line from the free molecule's, in eV", "methods_and_checks": ["Plane-wave PAW DFT in VASP 6.6.1, as the difference of total energies with and without a core hole, corrected on a surface for the hole's periodic images. Each functional takes the same structure, which r²SCAN+rVV10 in our DFT code relaxed, mostly from a learned potential's proposal. Each element's binding energies are tied to one measured line, so the functionals' agreement on their size shows little, and it's their changes between members that test them. The runs have a frozen core, and on our test molecules r²SCAN's 2p shifts of Al, Si, P and S were on average 6 to 7% larger than all-electron PySCF's, by up to 0.6 eV, and some metals' were off by as large a share or more. A small shift whose initial- and final-state parts nearly cancel can be off by a larger one. A member with unlike atoms of an element gives the sort that its note names. Unless the quantity names an element, that atom can be of another element from one member to the next, as the one that binds comes first. Outside metals each face has its own zero, its vacuum level, so a change of binding energy between faces includes that of their potentials, and spectra wouldn't show it as it stands. Members can differ in their site and coverage, and their own records have the known errors."], "members": [{"member": "SiH4", "note": "2p3/2 of Si in SiH2, bonded to 2 H, and to 3 Ru of the surface; counted from free SiH4's Si bonded to 4 H; its sort is unchecked against measurements", "r²SCAN": -2.43, "RPBE": -2.56, "PBEsol": -2.22}, {"member": "SiCl4", "note": "2p3/2 of Si in Cl2Si, bonded to 2 Cl, and to O and Ru of the surface; counted from free SiCl4's Si bonded to 4 Cl; its sort is unchecked against measurements", "r²SCAN": -4.19, "RPBE": -4.12, "PBEsol": -3.87}, {"member": "SiBr4", "note": "2p3/2 of Si in Br2Si, bonded to 2 Br, and to O and Ru of the surface; counted from free SiBr4's Si bonded to 4 Br; its sort is unchecked against measurements", "r²SCAN": -4.02, "RPBE": -3.89, "PBEsol": -3.7}, {"member": "SiI4", "note": "2p3/2 of Si in ISi, bonded to I, and to O and Ru of the surface; counted from free SiI4's Si bonded to 4 I; its sort is unchecked against measurements", "r²SCAN": -3.37, "RPBE": -3.27, "PBEsol": -3.09}], "agreement": {"margin": 0.1, "all methods": {"on_each_member's_sign": {"agree": 4, "disagree": 0}, "on_each_pair's_order": {"agree": 6, "disagree": 0}}, "RPBE against r²SCAN": {"on_each_member's_sign": {"agree": 4, "disagree": 0}, "on_each_pair's_order": {"agree": 6, "disagree": 0}, "mean_difference": 0.0425, "mean_absolute_difference_as_percent_of_the_mean_size": 3.1, "mean_absolute_difference_in_changes_between_members_as_percent_of_their_mean_size": 13.7}, "PBEsol against r²SCAN": {"on_each_member's_sign": {"agree": 4, "disagree": 0}, "on_each_pair's_order": {"agree": 6, "disagree": 0}, "mean_difference": 0.282, "mean_absolute_difference_as_percent_of_the_mean_size": 8.1, "mean_absolute_difference_in_changes_between_members_as_percent_of_their_mean_size": 6.2}}}, {"quantity": "shift from the substrate's own line, of a surface atom that the species has changed, in eV", "methods_and_checks": ["Plane-wave PAW DFT in VASP 6.6.1, as the difference of total energies with and without a core hole, corrected on a surface for the hole's periodic images. Each functional takes the same structure, which r²SCAN+rVV10 in our DFT code relaxed, mostly from a learned potential's proposal. Each element's binding energies are tied to one measured line, so the functionals' agreement on their size shows little, and it's their changes between members that test them. The runs have a frozen core, and on our test molecules r²SCAN's 2p shifts of Al, Si, P and S were on average 6 to 7% larger than all-electron PySCF's, by up to 0.6 eV, and some metals' were off by as large a share or more. A small shift whose initial- and final-state parts nearly cancel can be off by a larger one. A member with unlike atoms of an element gives the sort that its note names. Unless the quantity names an element, that atom can be of another element from one member to the next, as the one that binds comes first. Outside metals each face has its own zero, its vacuum level, so a change of binding energy between faces includes that of their potentials, and spectra wouldn't show it as it stands. Members can differ in their site and coverage, and their own records have the known errors."], "members": [{"member": "SiH4", "note": "3d5/2 of surface Ru bonded to H, O and 9 Ru, and to Si of the species; its sort is unchecked against measurements", "r²SCAN": 0.01, "RPBE": 0.0, "PBEsol": -0.02}, {"member": "SiCl4", "note": "3d5/2 of surface Ru bonded to 9 Ru, and to Si of the species; its sort is unchecked against measurements", "r²SCAN": -0.3, "RPBE": -0.29, "PBEsol": -0.31}, {"member": "SiBr4", "note": "3d5/2 of surface Ru bonded to 9 Ru, and to Si of the species; its sort is unchecked against measurements", "r²SCAN": -0.29, "RPBE": -0.28, "PBEsol": -0.29}, {"member": "SiI4", "note": "3d5/2 of surface Ru bonded to 9 Ru, and to Si of the species; its sort is unchecked against measurements", "r²SCAN": -0.23, "RPBE": -0.22, "PBEsol": -0.24}], "agreement": {"margin": 0.1, "all methods": {"on_each_member's_sign": {"agree": 3, "disagree": 0, "too_close_to_tell": 1}, "on_each_pair's_order": {"agree": 3, "disagree": 0, "too_close_to_tell": 3}}, "RPBE against r²SCAN": {"on_each_member's_sign": {"agree": 3, "disagree": 0, "too_close_to_tell": 1}, "on_each_pair's_order": {"agree": 3, "disagree": 0, "too_close_to_tell": 3}, "mean_difference": 0.005, "mean_absolute_difference_as_percent_of_the_mean_size": 4.8, "mean_absolute_difference_in_changes_between_members_as_percent_of_their_mean_size": 6.1}, "PBEsol against r²SCAN": {"on_each_member's_sign": {"agree": 3, "disagree": 0, "too_close_to_tell": 1}, "on_each_pair's_order": {"agree": 3, "disagree": 0, "too_close_to_tell": 3}, "mean_difference": -0.0125, "mean_absolute_difference_as_percent_of_the_mean_size": 6.0, "mean_absolute_difference_in_changes_between_members_as_percent_of_their_mean_size": 9.1}}}]}